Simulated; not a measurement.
{"material": "amorphous Zr₇₃Cu₂₇", "family": "amorphous metals", "design": {"base": "Zr", "second": "Cu", "second_percent": 27, "third": null, "third_percent": 0, "fourth": null, "fourth_percent": 0}, "nominal_atomic_percent": {"Cu": 27.0, "Zr": 73.0}, "method": "One cell of this glass, which learned potentials quenched from the melt and DFT then relaxed. One cell's values scatter about the glass's. So fast a quench leaves more disorder than a real glass has, and the composition may really crystallise or unmix. VASP then calculated the cells in r²SCAN at one k-point, without spin. A cell counts as relaxed if no force is over 0.15 eV/Å. For the moduli, our DFT code relaxed the atoms of this cell further, to a tolerance of 0.01 eV/Å, in r²SCAN at one k-point, at VASP's volume and with spin treated as in VASP. Atoms moved by up to 0.63 Å, so the moduli are of a slightly different structure from the other values'. Our DFT code then relaxed the atoms again under each of six strains, at ±1%. A cell gives no moduli if an atom then moves by over 0.15 Å. One k-point is coarse for a metal, so a finer mesh could move the moduli either way. The moduli are Voigt's averages, an upper bound. Neighbours are counted within the mean of their solid-angle shells, and their means are over the atoms. The mean bond length averages each kind of bond's median. The formation energy is from the elements' crystals and molecules, whose runs had their own cutoff and k-meshes, with no correction.", "check_against_measurements": {"summary": "Against measurements on amorphous metals, this method's mean error, and its root-mean-square error in a change, were: density 3% high and 9% (31 cases); Young's modulus 9% low and 17% (58 cases, and 2 with no value). Over amorphous materials of all sorts, they were 1% high and 2% for 50 bond lengths, and 1% high and 13% for 53 coordination numbers. No formation energy or thermal conductivity was compared. Magnetisations were compared almost only for alloys rich in Fe, Co and Ni. The spins start parallel, so a dilute alloy can keep a moment here and really be no ferromagnet, as Co₄₅Y₅₅ did, with 0.12 T. Moduli for which DFT relaxed the atoms under strain, as here, weren't compared with measurements. In those that were, a learned potential proposed how the atoms shift, which relaxes them less fully, and so gives stiffer values. So this record's method is probably further below measured moduli, on average, than that comparison shows.", "properties": {"density": {"bar": "missed, with an error in a change of 9%, against a bar of 5.5% and 80% for predicting no change", "least_change_taken_as_resolved": "10%"}, "Young's modulus": {"bar": "unchecked", "least_change_taken_as_resolved": "22%"}}}, "atoms_in_the_cell": {"Cu": 28, "Zr": 75}, "density_g_per_cm3": 6.917, "youngs_modulus_gpa": 51.368, "mean_coordination": 12.117, "mean_bond_length_angstrom": 3.054, "formation_energy_ev_per_atom": 0.027, "bulk_modulus_gpa": 100.73, "shear_modulus_gpa": 18.151, "failures": [], "structure_from_the_learned_potential": {"cubic_cell_side_angstrom": 12.757, "positions_angstrom": {"Cu": [[2.531, 4.135, 9.001], [3.305, 8.647, 7.288], [4.046, 11.187, 5.576], [2.159, 5.299, 6.846], [6.983, 6.477, 2.813], [10.279, 8.371, 2.336], [4.893, 6.608, 3.974], [2.109, 12.635, 5.357], [10.434, 10.862, 1.766], [11.751, 1.393, 8.137], [0.532, 4.041, 5.245], [3.243, 5.04, 11.31], [11.263, 1.218, 2.303], [4.687, 5.452, 9.219], [7.212, 6.059, 8.383], [9.135, 10.879, 11.913], [5.112, 10.362, 7.633], [5.836, 11.115, 3.336], [4.601, 1.025, 11.859], [3.912, 2.976, 2.593], [10.761, 3.532, 9.828], [0.863, 1.776, 6.296], [12.671, 1.86, 10.583], [12.668, 12.358, 9.509], [8.113, 3.936, 9.368], [0.976, 8.986, 8.021], [2.633, 7.312, 5.325], [2.456, 2.59, 11.325]], "Zr": [[7.591, 4.427, 1.039], [0.492, 1.879, 0.497], [1.578, 2.01, 3.625], [4.761, 6.019, 6.633], [2.276, 6.908, 9.191], [7.687, 6.024, 5.431], [5.474, 8.682, 1.831], [9.654, 5.811, 2.674], [10.547, 4.59, 5.322], [4.216, 7.458, 11.79], [1.263, 7.4, 12.249], [6.551, 9.522, 11.558], [0.512, 9.866, 10.485], [7.997, 8.954, 3.787], [2.918, 0.582, 1.348], [4.626, 0.756, 4.101], [4.75, 11.365, 0.464], [0.496, 4.513, 10.949], [0.041, 9.29, 2.148], [11.157, 9.223, 7.477], [7.676, 10.765, 1.444], [8.021, 8.729, 6.893], [0.148, 12.115, 3.172], [7.459, 1.488, 5.49], [11.241, 1.535, 5.095], [2.457, 11.181, 7.827], [4.693, 5.764, 1.449], [10.955, 8.915, 12.405], [0.978, 9.466, 5.229], [7.672, 2.626, 11.589], [8.985, 2.776, 3.218], [11.783, 6.032, 0.55], [7.011, 12.625, 11.606], [4.687, 0.717, 7.105], [10.633, 3.186, 12.752], [8.133, 7.55, 0.497], [10.087, 0.949, 10.312], [2.163, 12.578, 11.145], [7.528, 10.799, 8.972], [2.735, 4.988, 4.069], [2.033, 10.339, 0.368], [12.736, 6.595, 3.537], [12.012, 11.927, 12.476], [9.908, 5.883, 7.987], [6.841, 11.385, 5.846], [7.367, 1.064, 8.613], [6.498, 1.185, 1.766], [2.643, 7.749, 2.522], [10.531, 10.75, 9.759], [1.829, 4.614, 1.116], [9.324, 0.589, 0.691], [0.03, 6.73, 6.713], [1.924, 1.446, 8.69], [12.55, 11.978, 6.725], [3.47, 9.733, 10.354], [6.499, 5.619, 11.14], [3.016, 10.778, 3.192], [4.793, 2.728, 9.629], [10.769, 10.381, 4.541], [3.428, 3.084, 6.277], [8.806, 8.103, 10.011], [5.13, 8.836, 5.199], [11.851, 7.163, 9.941], [9.519, 5.443, 11.289], [5.643, 8.117, 8.906], [5.934, 3.912, 4.02], [8.894, 12.508, 3.65], [12.001, 3.753, 2.756], [12.633, 3.894, 7.831], [6.487, 3.694, 7.206], [9.59, 12.24, 7.019], [4.707, 3.338, 0.074], [4.83, 12.199, 9.611], [10.263, 7.504, 5.213], [9.514, 2.769, 7.44]]}}, "structure_relaxed_by_dft": {"cubic_cell_side_angstrom": 12.744, "positions_angstrom": {"Cu": [[2.494, 4.166, 9.019], [3.23, 8.621, 7.255], [3.97, 11.139, 5.623], [2.215, 5.333, 6.824], [7.034, 6.407, 2.756], [10.191, 8.42, 2.346], [4.969, 6.602, 3.914], [2.157, 12.739, 5.473], [10.485, 10.963, 1.868], [11.727, 1.411, 8.113], [0.623, 4.072, 5.174], [3.245, 5.058, 11.323], [11.26, 1.15, 2.308], [4.663, 5.445, 9.163], [7.195, 6.087, 8.296], [9.159, 11.093, 11.955], [5.083, 10.35, 7.634], [5.846, 11.072, 3.324], [4.498, 1.026, 11.826], [3.872, 2.928, 2.525], [10.745, 3.494, 9.733], [0.838, 1.866, 6.283], [12.599, 1.872, 10.542], [12.575, 12.285, 9.458], [8.15, 3.976, 9.267], [0.91, 9.008, 8.153], [2.67, 7.345, 5.248], [2.431, 2.647, 11.272]], "Zr": [[7.772, 4.22, 1.058], [0.541, 1.869, 0.457], [1.502, 2.02, 3.588], [4.842, 5.969, 6.574], [2.292, 6.917, 9.187], [7.793, 5.91, 5.362], [5.437, 8.721, 1.745], [9.669, 5.821, 2.68], [10.717, 4.617, 5.347], [4.321, 7.457, 11.706], [1.297, 7.392, 12.228], [6.669, 9.561, 11.563], [0.527, 9.863, 10.645], [7.931, 8.856, 3.828], [2.87, 0.55, 1.4], [4.567, 0.709, 4.062], [4.781, 11.46, 0.514], [0.433, 4.551, 10.97], [12.731, 9.198, 2.149], [11.095, 9.258, 7.526], [7.759, 10.677, 1.451], [7.957, 8.671, 6.869], [0.147, 12.034, 3.18], [7.315, 1.359, 5.504], [11.262, 1.54, 5.064], [2.42, 11.145, 7.888], [4.778, 5.81, 1.352], [10.88, 8.956, 12.444], [0.928, 9.472, 5.236], [7.617, 2.612, 11.421], [8.944, 2.809, 3.499], [11.766, 6.051, 0.555], [6.93, 12.653, 11.665], [4.684, 0.657, 7.108], [10.678, 3.097, 12.645], [8.06, 7.467, 0.445], [10.035, 0.874, 10.312], [2.039, 12.639, 11.127], [7.492, 10.798, 8.901], [2.86, 4.967, 4.071], [1.975, 10.463, 0.471], [0.073, 6.46, 3.549], [11.913, 11.976, 12.468], [9.94, 5.879, 8.003], [6.847, 11.33, 5.792], [7.365, 1.058, 8.592], [6.56, 1.296, 1.834], [2.657, 7.71, 2.466], [10.512, 10.58, 9.846], [1.87, 4.622, 1.152], [9.245, 0.753, 0.765], [0.115, 6.804, 6.731], [1.87, 1.464, 8.644], [12.518, 12.002, 6.683], [3.469, 9.7, 10.402], [6.531, 5.552, 11.056], [2.989, 10.725, 3.227], [4.761, 2.745, 9.541], [10.698, 10.323, 4.651], [3.437, 3.083, 6.334], [8.694, 7.981, 10.008], [5.097, 8.817, 5.181], [11.815, 7.265, 10.0], [9.493, 5.342, 11.318], [5.575, 8.116, 8.886], [5.922, 3.855, 3.89], [8.902, 12.491, 3.645], [11.921, 3.688, 2.655], [12.658, 3.946, 7.801], [6.546, 3.674, 7.102], [9.588, 12.229, 7.088], [4.77, 3.315, 0.075], [4.761, 12.23, 9.609], [10.336, 7.49, 5.196], [9.525, 2.759, 7.306]]}}, "run_times": ["tight r²SCAN relaxation in our DFT code, 6 runs (97 to 103 atoms): 41 to 167 s each on 16 vCPUs (AMD EPYC, Intel Xeon).", "r²SCAN relaxations in our DFT code at a strain of each sign, 29 runs (97 to 103 atoms): 75 to 273 s each on 16 vCPUs (AMD EPYC, Intel Xeon)."]}